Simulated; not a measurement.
{"material": "amorphous Si₇₇Al₂₃ oxide", "family": "silicate glasses and oxynitrides", "design": {"base": "Si", "second": "Al", "second_percent": 23, "third": null, "third_percent": 0, "fourth": null, "fourth_percent": 0, "nitrogen": 0}, "nominal_atomic_percent": {"Al": 7.97, "O": 65.34, "Si": 26.69}, "method": "One cell of this glass, which learned potentials quenched from the melt and DFT then relaxed. One cell's values scatter about the glass's. Springs kept the hot anions from pairing. So fast a quench leaves more disorder than a real glass has, and the composition may really crystallise or unmix. VASP then calculated the cells in r²SCAN+rVV10 at one k-point, without spin. A cell counts as relaxed if no force is over 0.15 eV/Å. A learned potential proposes how the ions follow a strain or a field, and directions in which it slides are pinned. That can leave one cell's modulus a fifth too high. The moduli are Voigt's averages, an upper bound. Neighbours are counted within 1.32 times the cation's usual distance to its three nearest anions, and their means are over the cations. The mean bond length averages each kind of bond's median. The formation energy is from the elements' crystals and molecules, whose runs had their own cutoff and k-meshes, with no correction. The electrons' responses are plain r²SCAN's. The spectrum is of independent electrons on a finer mesh, with the empty bands raised by HSE06's shift. Tauc's line is fitted where α is 30,000 to 200,000 per cm, and no gap is given where it ends well below the cells' lowest transitions. The index is at 633 nm, from ε∞ in a finite field, with that spectrum's dispersion.", "check_against_measurements": {"summary": "Against measurements on dense films and bulk glasses of oxides and oxynitrides, this method's mean error, and its root-mean-square error in a change, were: density 1% low and 5% (45 cases); Young's modulus 18% low and 21% (29 cases); index 1% high and 3% (34 cases); dielectric constant κ 3% low and 37% (76 cases); Tauc gap 13% low and 23% (31 cases, and 1 with no value). Over amorphous materials of all sorts, they were 1% high and 2% for 50 bond lengths, and 1% high and 13% for 53 coordination numbers. No formation energy or thermal conductivity was compared.", "properties": {"density": {"bar": "met", "least_change_taken_as_resolved": "12%"}, "Young's modulus": {"bar": "missed, with an error in a change of 21% (23% among films), against a bar of 11% and 64% for predicting no change", "least_change_taken_as_resolved": "26%"}, "refractive index": {"bar": "missed, with an error in a change of 4.1% among films, against a bar of 3.5% and 19% for predicting no change", "least_change_taken_as_resolved": "7%"}, "dielectric constant κ": {"bar": "missed, with an error in a change of 37% (45% among films), against a bar of 15% and 90% for predicting no change", "least_change_taken_as_resolved": "57%"}, "Tauc gap": {"bar": "missed, with an error in a change of 23%, against a bar of 9% and 39% for predicting no change", "least_change_taken_as_resolved": "26%"}, "mean bond length": {"bar": "missed, with an error in a change of 2.7% among films, against a bar of 2% and 22% for predicting no change", "least_change_taken_as_resolved": "4%"}, "mean coordination number": {"bar": "missed, with an error in a change of 13% (15% among films), against a bar of 10% and 69% for predicting no change", "least_change_taken_as_resolved": "17%"}}}, "atoms_in_the_cell": {"Al": 8, "O": 66, "Si": 27}, "density_g_per_cm3": 2.248, "youngs_modulus_gpa": 59.248, "mean_coordination": 4.029, "mean_bond_length_angstrom": 1.652, "formation_energy_ev_per_atom": -2.947, "bulk_modulus_gpa": 36.268, "shear_modulus_gpa": 24.129, "failures": [], "structure_from_the_learned_potential": {"cubic_cell_side_angstrom": 11.472, "positions_angstrom": {"Al": [[3.114, 4.581, 4.773], [9.031, 11.257, 5.624], [1.915, 5.225, 9.482], [6.688, 8.717, 10.582], [11.168, 4.073, 4.304], [0.297, 1.429, 5.548], [4.349, 2.949, 1.19], [6.603, 5.834, 0.563]], "O": [[5.382, 0.068, 11.315], [0.721, 6.304, 9.989], [2.141, 3.813, 10.424], [4.377, 2.572, 10.998], [1.289, 0.122, 5.167], [1.284, 4.769, 7.936], [3.224, 7.743, 1.765], [9.355, 0.221, 3.975], [1.041, 2.829, 6.196], [11.239, 8.59, 9.424], [1.403, 4.198, 3.783], [3.538, 4.97, 6.419], [1.273, 6.997, 3.478], [0.314, 0.24, 2.762], [5.82, 4.798, 7.81], [2.721, 3.007, 1.779], [10.047, 8.739, 0.241], [2.352, 1.209, 9.825], [3.909, 3.068, 4.604], [9.34, 9.601, 5.909], [8.331, 4.983, 6.971], [9.893, 1.567, 1.69], [7.62, 7.398, 0.083], [10.617, 3.056, 8.019], [3.579, 5.824, 3.645], [0.228, 8.236, 5.63], [4.945, 1.785, 2.472], [5.091, 6.024, 11.259], [7.397, 10.313, 10.295], [10.046, 5.176, 3.61], [3.683, 5.806, 8.983], [7.021, 2.614, 7.02], [11.425, 0.737, 8.848], [10.345, 0.88, 6.483], [6.282, 0.711, 8.803], [1.95, 5.495, 1.535], [9.288, 6.982, 5.602], [5.197, 10.598, 2.31], [10.907, 2.276, 4.153], [9.644, 3.135, 11.086], [7.483, 4.468, 0.016], [3.764, 3.198, 8.488], [0.331, 1.724, 11.32], [1.523, 9.515, 3.543], [9.623, 6.242, 1.299], [3.275, 10.044, 0.511], [10.492, 6.465, 7.837], [0.048, 3.61, 1.592], [3.254, 7.769, 10.535], [7.425, 1.69, 10.948], [5.594, 8.92, 0.418], [6.503, 3.314, 4.025], [7.882, 3.677, 9.171], [10.826, 4.708, 6.029], [5.229, 0.769, 4.553], [8.772, 1.181, 8.5], [5.583, 4.142, 1.698], [1.126, 8.493, 0.37], [5.729, 7.782, 9.409], [7.558, 0.183, 6.401], [7.334, 5.749, 2.48], [0.499, 10.708, 10.802], [8.436, 3.698, 2.333], [10.433, 8.47, 3.646], [9.616, 6.649, 10.176], [2.951, 0.165, 3.143]], "Si": [[9.269, 7.304, 0.126], [3.167, 2.658, 9.949], [11.452, 9.186, 10.933], [9.022, 5.258, 2.409], [2.58, 6.544, 2.618], [6.877, 4.096, 2.65], [10.94, 6.984, 9.3], [4.874, 10.283, 0.732], [4.533, 0.285, 3.144], [5.2, 2.353, 4.109], [7.338, 1.133, 7.65], [0.847, 0.703, 10.203], [10.401, 1.024, 3.101], [1.525, 11.114, 3.662], [0.297, 3.841, 7.187], [7.251, 4.045, 7.753], [8.054, 3.2, 10.703], [4.538, 6.903, 10.041], [10.265, 1.464, 8.042], [2.737, 8.507, 0.415], [9.652, 5.82, 6.636], [6.685, 0.317, 10.352], [0.569, 8.314, 4.015], [10.077, 8.369, 5.273], [4.206, 4.622, 7.82], [1.559, 4.026, 2.067], [10.699, 2.527, 0.656]]}}, "structure_relaxed_by_dft": {"cubic_cell_side_angstrom": 11.446, "positions_angstrom": {"Al": [[3.107, 4.578, 4.755], [9.009, 11.235, 5.614], [1.907, 5.218, 9.48], [6.672, 8.695, 10.556], [11.155, 4.062, 4.288], [0.29, 1.421, 5.537], [4.347, 2.937, 1.187], [6.569, 5.821, 0.576]], "O": [[5.371, 0.079, 11.31], [0.691, 6.268, 9.996], [2.147, 3.8, 10.406], [4.394, 2.569, 10.965], [1.257, 0.098, 5.153], [1.285, 4.766, 7.93], [3.226, 7.73, 1.755], [9.327, 0.225, 3.964], [1.036, 2.817, 6.189], [11.207, 8.564, 9.402], [1.417, 4.188, 3.77], [3.517, 4.978, 6.396], [1.277, 6.955, 3.452], [0.318, 0.24, 2.738], [5.805, 4.811, 7.786], [2.718, 2.974, 1.768], [10.005, 8.728, 0.24], [2.362, 1.202, 9.794], [3.903, 3.065, 4.601], [9.354, 9.588, 5.9], [8.313, 4.949, 6.926], [9.862, 1.561, 1.669], [7.583, 7.378, 0.099], [10.58, 3.065, 8.005], [3.596, 5.795, 3.614], [0.24, 8.186, 5.603], [4.944, 1.778, 2.473], [5.06, 6.002, 11.241], [7.381, 10.293, 10.282], [10.035, 5.175, 3.613], [3.665, 5.794, 8.966], [6.986, 2.605, 7.002], [11.401, 0.749, 8.823], [10.304, 0.891, 6.465], [6.25, 0.717, 8.796], [1.969, 5.468, 1.504], [9.261, 6.967, 5.579], [5.194, 10.56, 2.32], [10.891, 2.272, 4.134], [9.631, 3.147, 11.045], [7.466, 4.466, 0.034], [3.764, 3.193, 8.458], [0.341, 1.725, 11.29], [1.529, 9.48, 3.518], [9.611, 6.223, 1.288], [3.256, 10.037, 0.515], [10.457, 6.445, 7.817], [0.046, 3.603, 1.592], [3.233, 7.76, 10.506], [7.417, 1.695, 10.932], [5.564, 8.894, 0.408], [6.506, 3.301, 4.029], [7.853, 3.686, 9.15], [10.814, 4.702, 6.008], [5.232, 0.766, 4.561], [8.739, 1.186, 8.492], [5.569, 4.136, 1.707], [1.109, 8.474, 0.384], [5.715, 7.76, 9.388], [7.532, 0.165, 6.396], [7.326, 5.736, 2.487], [0.495, 10.684, 10.769], [8.435, 3.685, 2.337], [10.414, 8.448, 3.62], [9.559, 6.644, 10.143], [2.95, 0.171, 3.152]], "Si": [[9.23, 7.29, 0.129], [3.176, 2.651, 9.92], [11.415, 9.166, 10.911], [9.011, 5.254, 2.411], [2.592, 6.517, 2.594], [6.871, 4.084, 2.65], [10.899, 6.958, 9.284], [4.858, 10.261, 0.741], [4.532, 0.278, 3.154], [5.196, 2.348, 4.114], [7.306, 1.125, 7.637], [0.856, 0.702, 10.175], [10.374, 1.021, 3.082], [1.52, 11.078, 3.647], [0.298, 3.84, 7.177], [7.225, 4.039, 7.729], [8.036, 3.206, 10.68], [4.517, 6.888, 10.019], [10.231, 1.471, 8.025], [2.721, 8.497, 0.416], [9.63, 5.802, 6.607], [6.671, 0.326, 10.342], [0.578, 8.275, 3.986], [10.062, 8.348, 5.25], [4.189, 4.626, 7.795], [1.565, 4.007, 2.053], [10.674, 2.526, 0.645]]}}, "run_times": ["melt and quench on the learned potential PET-MAD-S 1.6, 4 runs (98 to 101 atoms): 3,274 to 3,448 s each on 4 vCPUs (Intel Xeon).", "r²SCAN+rVV10 relaxation in VASP, 6 runs (98 to 101 atoms): 310 to 421 s each on 16 vCPUs (AMD EPYC, Intel Xeon).", "r²SCAN response to a field in VASP, 4 runs (101 atoms): 660 to 1,147 s each on 16 vCPUs (AMD EPYC, Intel Xeon).", "r²SCAN response to a field in VASP (again, by damped steps, as the Born charges had missed their sum rule), 2 runs (101 atoms): 1,655 to 1,709 s each on 16 vCPUs (AMD EPYC).", "r²SCAN+rVV10 force constants in VASP, 4 runs (101 atoms): 581 to 666 s each on 16 vCPUs (AMD EPYC).", "r²SCAN+rVV10 elastic constants in VASP, 6 runs (98 to 101 atoms): 578 to 1,031 s each on 16 vCPUs (AMD EPYC, Intel Xeon).", "HSE06 levels in VASP, 4 runs (101 atoms): 96 to 204 s each on 16 vCPUs (AMD EPYC, Intel Xeon).", "r²SCAN optical spectrum in VASP, 4 runs (101 atoms): 370 to 438 s each on 16 vCPUs (AMD EPYC, Intel Xeon).", "melt and quench on the learned potential PET-MAD-S 1.6 (with VASP's single points, to correct its pressure), 2 runs (101 atoms): 5,660 to 5,827 s each on 4 vCPUs (AMD EPYC)."]}